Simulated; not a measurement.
{"formula": "Pd3PtAl4", "space_group": "R3", "property": "relaxed structure and formation energy", "method": {"name": "r²SCAN", "program": "dft", "known_error": "On alloys and other crystals with few anions or none in our tests, it missed measured formation enthalpies by 0.05 eV per atom and volumes by 1.5% on average. Its competing phases and elements may have used one too. Put on one zero, their energies agreed within 0.13 meV per atom in nine of ten, but about one magnetic run in fifty ended in another state."}, "notes": ["A learned potential took the relaxation's first steps, and DFT finished it. No distortion of lower symmetry was looked for, except any that an order of spins or orbitals brings, so the crystal may be unstable against one.", "The values with spin–orbit coupling rest on a further run, with no atom moved. All the others leave it out.", "The hull is built from a list of measured and predicted phases of these elements, in the same method. Most of those were relaxed by a learned potential and then loosely by DFT, which in a few left the potential's cell as it was.", "In our tests the cohesive energies of 22 transition metals missed by 0.4 eV per atom on average, and a compound carries its elements' errors in proportion.", "The states at the Fermi level are averaged over about 0.1 eV.", "A label such as Al1 counts that element's sites, in the structure's order.", "The formation energy is relative to fcc Pd (ferromagnetic in r²SCAN, unlike the real metal; the moments lower that metal by about 10 meV per Pd atom), fcc Pt and fcc Al.", "Our list of phases has no other structure of this formula, so none was compared."], "values": {"formation_energy_eV_per_atom": -0.984, "energy_above_hull_meV_per_atom": 0, "cohesive_energy_eV_per_atom": 5.03, "band_gap_eV": 0.0, "states_at_fermi_level_per_eV_per_atom": 0.23, "unenhanced_sommerfeld_coefficient_mJ_per_K2_per_mol_of_atoms": 0.54, "density_g_per_cm3": 8.96, "volume_Å3_per_atom": 14.41, "magnetic_order": "none", "formation_energy_with_spin_orbit_eV_per_atom": -0.975, "band_gap_with_spin_orbit_eV": 0.0, "states_at_fermi_level_with_spin_orbit_per_eV_per_atom": 0.23, "dimensions_of_bonding": 3, "is_polar": true, "nearest_neighbours_Å": {"Pt–Al": 2.55, "Pd–Al": 2.57}, "neighbours": {"Pd": "7 Al at 2.57 to 2.66 Å, 4 Pd (2 at 2.98 and 2 at 2.99 Å) and 2 Pt at 3.00 and 3.01 Å", "Pt": "7 Al (1 at 2.55, 3 at 2.59 and 3 at 2.63 Å) and 6 Pd (3 at 3.00 and 3 at 3.01 Å)", "Al1": "1 Pt at 2.55 Å, 6 Pd (3 at 2.57 and 3 at 2.66 Å) and 6 Al (3 at 3.00 and 3 at 3.02 Å)", "Al2": "5 Pd at 2.57 to 2.64 Å, 2 Pt at 2.59 and 2.63 Å and 6 Al (3 at 3.00, 2 at 3.01 and 1 at 3.02 Å)"}, "lowest_mixture_of_other_formulas": [{"formula": "PdAl", "space_group": "P2_13", "share_of_atoms": 0.5, "formation_energy_eV_per_atom": -0.926, "structure_is_from": "the Materials Project"}, {"formula": "PdPtAl2", "space_group": "P2_1", "share_of_atoms": 0.5, "formation_energy_eV_per_atom": -1.034, "structure_is_from": "OQMD"}], "energy_above_that_mixture_meV_per_atom": -4}, "structure": {"cell": {"a": 6.9, "c": 8.388}, "sites": [["Pd", "9b", 0.0318, 0.7679, 0], ["Pt", "3a", 0, 0, 0.5314], ["Al", "3a", 0, 0, 0.2271], ["Al", "9b", 0.1044, 0.3964, 0.4335]], "relaxed_in": "r²SCAN", "before_relaxation": {"source": "a calculated one from the Open Quantum Materials Database", "space_group": "R3", "cell": {"a": 6.946, "c": 8.456}, "sites": [["Pd", "9b", 0.0321, 0.768, 0], ["Pt", "3a", 0, 0, 0.5315], ["Al", "3a", 0, 0, 0.2271], ["Al", "9b", 0.1042, 0.3963, 0.4337]]}}, "notes_on_the_results": {"notes": ["The relaxed crystal is itself among the listed phases, one from OQMD.", "No lower state came from starting with parallel spins.", "Its electrons could fill whole bands, but these overlap the next by at least 1.28 eV."]}, "run_times": {"relaxation_and_ground_state": ["The learned potential PET-MAD, first guess at the structure, which DFT may not use (8 atoms): 13 s on 4 vCPUs (Intel Xeon).", "r²SCAN single point, 5 runs (8 atoms): from 9 s (81 k-points, spin-polarised) to 25 s (686 k-points) on 4 vCPUs (AMD EPYC), summing to 70 s.", "r²SCAN relaxation (8 atoms, 432 k-points, 4 steps): 10 s on 16 vCPUs (AMD EPYC).", "r²SCAN single point with band energies (8 atoms, 432 k-points, bands at 342 k-points): 15 s on 16 vCPUs (AMD EPYC).", "r²SCAN single point with density of states (8 atoms, 6×6×6 k-mesh, 12×12×12 k-mesh for the density of states): 11 s on 16 vCPUs (AMD EPYC).", "r²SCAN+SOC single point with density of states (8 atoms, 6×6×6 k-mesh, 12×12×12 k-mesh for the density of states): 36 s on 16 vCPUs (AMD EPYC).", "Together these used 25 vCPU-minutes."]}}